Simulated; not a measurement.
{"formula": "Sc2Pd2Ga3Al", "space_group": "Cm", "property": "plasma frequency and Fermi velocity", "method": {"name": "r²SCAN", "program": "The DFT code and BoltzTraP2 26.3.1", "known_error": "In our tests on 28 metals, its plasma frequencies missed the measured ones by 13% in the median and were mostly too high, most of all in the magnets Fe and FeSn, at 1.7 and 2.6 times the measured."}, "notes": ["BoltzTraP2 interpolated the bands from 1101 irreducible k-points. The sums over the Fermi surface are at 300 K, without spin–orbit coupling. The plasma frequency is Drude's, unscreened. All electrons are taken to have one mean free path λ, which isn't calculated. Correlations that make electrons heavier are left out."], "structure": {"cell": {"a": 9.777, "b": 4.234, "c": 6.521, "beta": 90.33}, "sites": [["Sc", "2a", 0, 0, 0], ["Sc", "2a", 0.1626, 0, 0.5065], ["Pd", "2a", 0.2834, 0, 0.0002], ["Pd", "2a", 0.8762, 0, 0.5025], ["Ga", "2a", 0.453, 0, 0.7003], ["Ga", "2a", 0.4534, 0, 0.2993], ["Ga", "2a", 0.7085, 0, 0.7992], ["Al", "2a", 0.7165, 0, 0.1985]], "relaxed_in": "r²SCAN", "starting_structure": "a calculated one from the Open Quantum Materials Database"}, "values": {"plasma_frequency_eV": 4.1, "rms_fermi_velocity_1e5_m_per_s": 5.18, "resistivity_times_mean_free_path_1e-16_ohm_m2": 16.0, "lowest_plasma_frequency_eV": 3.59, "highest_plasma_frequency_eV": 4.65, "resistivity_times_mean_free_path_along_best_axis_1e-16_ohm_m2": 12.4, "resistivity_times_mean_free_path_along_worst_axis_1e-16_ohm_m2": 19.9}, "ground_state": {"method": "r²SCAN", "program": "dft", "energy_above_hull_meV_per_atom": 44, "magnetic_order": "none"}, "notes_on_the_results": {"notes": ["The plasma frequency is 4.65 eV along b, 3.98 at 8° from a and 3.59 at 8° from the normal to the ab plane, with a root mean square of 4.10. On their own k-mesh, these sums have 0.40 states per eV and atom at the Fermi level.", "The resistivity times λ is 12.4 × 10⁻¹⁶ Ω m² along b, 17.6 at 13° from a and 19.9 at 13° from the normal to the ab plane, with a harmonic mean of 16.0."]}, "run_times": {"this_property": ["r²SCAN single point with band energies, 5 runs (8 atoms, 320 k-points): from 12 s (bands at 164 k-points) to 33 s (bands at 1,101 k-points) on 16 vCPUs (AMD EPYC), summing to 96 s.", "BoltzTraP2, band interpolation and Boltzmann transport, 3 runs (8 atoms, 6 bands): from 5 s (164 irreducible k-points) to 8 s (1,101 irreducible k-points) on 4 vCPUs (AMD EPYC), summing to 19 s.", "Together these used 27 vCPU-minutes."]}}